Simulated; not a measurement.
{"formula": "TlBO2", "space_group": "P4_1", "property": "electric field gradients and quadrupole couplings", "method": {"name": "r²SCAN", "program": "dft", "known_error": "In our tests on 74 crystals, 83 quadrupole couplings of various elements lay typically 10% from the measured ones, and within 25% four times in five, though small ones can be far off."}, "notes": ["The gradients are for atoms at rest. Vzz is the tensor's principal value of largest size. A coupling is the size of eQVzz/h, for the isotope's tabulated quadrupole moment Q (Stone, IAEA, INDC(NDS)-0833, 2021). A site's number counts its element's sites in the structure's order.", "Spin–orbit coupling is left out, which can move the gradients at and beside Tl. In our tests it moved some heavy elements' by next to nothing, and Bi's in Bi₂Se₃ by over half.", "We haven't compared a gradient at Tl1 and Tl2 with measurement, so the known error doesn't cover it.", "The remaining notes are on the crystal's structure and ground state.", "The gap in r²SCAN is typically 20 to 30% too narrow, by our tests.", "With spin–orbit coupling a gap in r²SCAN is usually too narrow, so it needn't be nearer the real one than the gap without."], "caution": "Some of these results are doubtful; see the notes after them.", "structure": {"cell": {"a": 7.423, "c": 9.381}, "sites": [["Tl", "4a", 0.0253, 0.2624, 0], ["Tl", "4a", 0.2664, 0.732, 0.1598], ["B", "4a", 0.1376, 0.5386, 0.7349], ["B", "4a", 0.406, 0.4532, 0.8847], ["O", "4a", 0.0411, 0.4504, 0.2134], ["O", "4a", 0.212, 0.499, 0.8666], ["O", "4a", 0.2545, 0.5736, 0.622], ["O", "4a", 0.4614, 0.5149, 0.025]], "relaxed_in": "r²SCAN", "starting_structure": "a measured one from the Crystallography Open Database"}, "values": {"sites": {"Tl1": {"Vzz_1e21_V_per_m2": -28.4, "asymmetry": 0.85}, "Tl2": {"Vzz_1e21_V_per_m2": 18.0, "asymmetry": 0.81}, "B1": {"Vzz_1e21_V_per_m2": 2.48, "asymmetry": 0.47, "Vzz_axis": "at 90° to its shortest bond (to O)", "isotope": "11B", "quadrupole_coupling_size_MHz": 2.43, "highest_NQR_line_MHz": 1.26}, "B2": {"Vzz_1e21_V_per_m2": -0.41, "asymmetry": 0.3, "Vzz_axis": "at 39° to its shortest bond (to O)", "isotope": "11B", "quadrupole_coupling_size_MHz": 0.405, "highest_NQR_line_MHz": 0.206}, "O1": {"Vzz_1e21_V_per_m2": -4.39, "asymmetry": 0.51, "isotope": "17O", "quadrupole_coupling_size_MHz": 2.72, "highest_NQR_line_MHz": 0.779}, "O2": {"Vzz_1e21_V_per_m2": 7.26, "asymmetry": 0.18, "isotope": "17O", "quadrupole_coupling_size_MHz": 4.5, "highest_NQR_line_MHz": 1.34}, "O3": {"Vzz_1e21_V_per_m2": 7.43, "asymmetry": 0.16, "isotope": "17O", "quadrupole_coupling_size_MHz": 4.6, "highest_NQR_line_MHz": 1.37}, "O4": {"Vzz_1e21_V_per_m2": 8.27, "asymmetry": 0.77, "isotope": "17O", "quadrupole_coupling_size_MHz": 5.12, "highest_NQR_line_MHz": 1.4}}}, "ground_state": {"method": "r²SCAN", "program": "dft", "energy_above_hull_meV_per_atom": 0, "magnetic_order": "none"}, "notes_on_the_results": {"notes": ["By Löwdin's projections, B1's p orbital along the axis of Vzz holds 0.56 electrons, and the two across it 0.63 each on average; B2's p orbital along the axis of Vzz holds 0.59 electrons, and the two across it 0.59 each on average. These counts move charge from anions to cations, so they compare only between sites with like neighbours, and to about 0.03 electron. In our tests an imbalance of under 0.2 electron followed the gradient poorly.", "Where the asymmetry is near 1, Vzz's sign and axis say little."]}, "run_times": {"this_property": ["r²SCAN single point with electric field gradients (32 atoms, 72 k-points): 14 s on 16 vCPUs (AMD EPYC).", "r²SCAN single point (32 atoms, 72 k-points): 24 s on 16 vCPUs (AMD EPYC).", "Together these used 10 vCPU-minutes."]}}